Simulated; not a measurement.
{"formula": "Ag2AlAsS4", "space_group": "P1", "property": "Bader charges", "method": {"name": "r²SCAN, with Bader's analysis of the density", "program": "our DFT code", "known_error": "In our tests on over 100 crystals, our DFT code's and VASP's mean charges of an element differed by 0.01 e in the median, and by about 0.3 e at most, in perchlorates, where our DFT code's match a calculation with all the electrons."}, "notes": ["Sites are numbered by element in the order of the structure's list, and are given only where an element's atoms differ by 0.05 e or more.", "A Bader charge is not an oxidation state: in a salt it's usually smaller, and in an alloy it also counts how the atoms share the space.", "Our own script averages the atoms' charges, and gives any maximum of the density on a bond between two like atoms of a non-metal or metalloid to those atoms.", "The remaining notes are on the crystal's structure and ground state.", "r²SCAN puts Cu's and Ag's filled d levels too high, so such a compound's gap is typically 0.6 to 1.1 eV too narrow, and can close."], "values": {"mean_charges_e": {"Ag": 0.44, "Al": 2.32, "As": 0.9, "S": -1.02}, "charges_of_unlike_sites_e": {"S1": -0.99, "S2": -1.17, "S3": -0.98, "S4": -0.95}, "mean_basin_volumes_Å3": {"Ag": 23.0, "Al": 5.4, "As": 19.4, "S": 27.6}}, "structure": {"cell": {"a": 5.193, "b": 6.283, "c": 6.364, "alpha": 71.73, "beta": 67.52, "gamma": 88.49}, "sites": [["Ag", "1a", 0, 0, 0], ["Ag", "1a", 0.1957, 0.6367, 0.5636], ["Al", "1a", 0.4594, 0.4961, 0.0044], ["As", "1a", 0.6971, 0.2619, 0.4622], ["S", "1a", 0.1368, 0.186, 0.2536], ["S", "1a", 0.3862, 0.8097, 0.7777], ["S", "1a", 0.6532, 0.6141, 0.2235], ["S", "1a", 0.8047, 0.3361, 0.7593]], "relaxed_in": "r²SCAN", "starting_structure": "a calculated one from the Alexandria database"}, "ground_state": {"method": "r²SCAN", "program": "our DFT code", "energy_above_hull_meV_per_atom": 104, "magnetic_order": "none"}, "run_times": {"this_property": ["Our DFT code, r²SCAN single point with Bader charges (8 atoms, 240 k-points): 11 s on 16 vCPUs (AMD EPYC)."]}}